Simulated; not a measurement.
{"formula": "LiAgMgCl4", "space_group": "Imma", "property": "refractive index and optical absorption", "method": {"name": "r²SCAN by independent particles, moved to HSE06's gap, without excitons, local fields, phonons or spin–orbit coupling", "program": "dft", "known_error": "In our tests on 54 crystals with direct gaps over 1.2 eV, it missed the refractive index measured below the gap by 3% on average, while Abbe numbers were about a quarter too high, and absorption near the edge was often only half the measured."}, "notes": ["The onsets rest on HSE06's gap, which is too narrow in such halides, and leave out excitons, which lower a real edge and so take back part of that error. In our tests on five, that gap lay from 1.5 eV under the measured edge of absorption to 0.3 above it.", "The remaining notes are on the crystal's structure and ground state.", "r²SCAN puts Cu's and Ag's filled d levels too high, so such a compound's gap is typically 1 to 2 eV too narrow, and can close."], "caution": "Some of these results are doubtful; see the notes after them.", "values": {"refractive_index_at_long_wavelengths": 1.74, "electronic_permittivity": 3.02, "refractive_index_at_589_nm": 1.76, "refractive_index_at_589_nm_by_polarisation": {"along a": 1.75, "along b": 1.77, "along c": 1.77}, "birefringence_at_long_wavelengths": 0.016, "birefringence_at_589_nm": 0.017, "abbe_number": 43, "onset_of_direct_absorption_at_1_per_μm_eV": 4.91, "onset_above_band_gap_eV": 0.1, "onset_of_direct_absorption_at_10_per_μm_eV": 6.23, "direct_absorption_at_589_nm_per_μm": 0, "efficiency_of_an_ideal_solar_cell_0.5_μm_thick_by_direct_absorption_percent": 0.0}, "structure": {"cell": {"a": 7.432, "b": 7.604, "c": 10.914}, "sites": [["Li", "4c", 0.25, 0.25, 0.25], ["Ag", "4e", 0, 0.25, 0.6459], ["Mg", "4a", 0, 0, 0], ["Cl", "8h", 0, 0.0265, 0.2261], ["Cl", "8i", 0.2281, 0.25, 0.0041]], "relaxed_in": "r²SCAN", "starting_structure": "a calculated one from the Alexandria database"}, "ground_state": {"method": "r²SCAN", "program": "dft", "energy_above_hull_meV_per_atom": 14, "magnetic_order": "none"}, "notes_on_the_results": {"notes": ["Every transition is moved up by 0.94 eV, which makes the least direct gap 4.80 eV, as in HSE06. That is also its band gap.", "The transition across r²SCAN's least direct gap, at Γ, is weak: its Kane energy 2|p|²/m is 0.96 eV, as a mean over polarisations (0.00 along a, 2.9 along b and 0.00 along c). The first transition at that point whose mean Kane energy is 1 eV or more lies 0.10 eV higher.", "Some polarisation reaches 1 per μm at 4.84 eV, and at 4.93 eV all of them do, a spread of 0.09 eV. By axis, it is first reached at 4.93 eV along a, 4.84 eV along b and 4.93 eV along c.", "Up to 12 eV, the mean ε₂, smoothed by 0.1 eV, has peaks of 1.6 at 6.7 eV and 5.2 at 9.8 eV.", "Spin–orbit coupling, which is left out, narrows the band gap by 0.06 eV, and may move the onsets by as much."]}, "run_times": {"this_property": ["HSE06 single point with band energies (14 atoms, 16 k-points, bands at 3 k-points): 12 s on 16 vCPUs (Intel Xeon).", "r²SCAN single point with independent-particle optics (14 atoms, 72 k-points, 36-point k-mesh for the optics, 119 bands, k·p interpolation between the k-points): 73 s on 4 vCPUs (Intel Xeon).", "r²SCAN single point with independent-particle optics (14 atoms, 72 k-points, 1 k-point for the optics, 31 empty bands): 41 s on 4 vCPUs (Intel Xeon).", "Together these used 11 vCPU-minutes."]}}